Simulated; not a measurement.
{"formula": "Ti6O7", "space_group": "P-1", "property": "orbital make-up of the electronic states", "method": {"name": "r²SCAN+U (U = 1.4 eV on Ti), with Löwdin's projections of the states", "program": "our DFT code", "known_error": "In our tests on eleven compounds of Cr to Ni, VASP's U, which acts on other orbitals than our DFT code's, gave the d states 1 to 9 points more of the valence edge, in one made the lowest empty state another band's, and moved the d states' centre up by up to 0.4 eV and the anion's p down by up to 0.6 in the five where those were compared, while another choice of orbitals often changes a share by 10 to 60% of itself."}, "notes": ["Our DFT code projects the states on free atoms' orbitals, made orthogonal by Löwdin's method, and our own script averages over energy, so counts and shares are approximate.", "A shell's centre is the mean energy of the middle 80% of its filled states, over all its element's atoms, and its marks are the means around their 10% and 90% points. Its count includes its share of the bonds, so a formally empty shell has one too.", "What a shell has below the lowest energy that is counted, as in the 2s bands of N, O and F, is left out, so its count can be short.", "Energies are from the Fermi level, and states are counted down to −12 eV. A shell may have gaps between its marks, so its centre is a mean and needn't be a level. Weight in a distant band can pull a mark far out, and the centre too.", "The U lowers the filled states of the shell that it acts on and raises the empty ones, so these figures depend on its size.", "Densities of states are of both spins, and are converged to about 5%, except beside narrow peaks and in dips. Those at the Fermi level are averaged over about 0.1 eV, so beside a steep edge they take in its tail.", "The rest of the states lies in shells that aren't named, such as most elements' outer s, or in no orbital, as between the atoms. Most metals' empty p shells aren't projected on, so their neighbours' counts and shares take in part of that weight.", "The remaining notes are on the crystal's structure and ground state.", "r²SCAN+U can choose the wrong magnetic order, or give one to a crystal that really has none.", "A U can give moments to a compound with one d electron that really has none, as it does the metal SrVO₃, and VO₂, whose ions really pair.", "With a U, an order of the d orbitals can distort a crystal far more than it really does."], "caution": "The crystal's structure or ground state is in some doubt; see the notes after the results.", "values": {"filled_shells": {"Ti 3d": {"electrons_per_atom": 2.4, "centre_eV": -3.33, "lower_mark_eV": -7.2, "upper_mark_eV": -0.6}, "O 2p": {"electrons_per_atom": 5.0, "centre_eV": -6.1, "lower_mark_eV": -7.6, "upper_mark_eV": -4.4}}, "states_at_the_fermi_level_per_eV_per_atom": 0.21, "mean_states_per_eV_per_atom_in_ranges_from_the_fermi_level": {"−1.5 to 0 eV": 0.3, "−0.3 to 0 eV": 0.17, "0 to 0.3 eV": 0.2, "0 to 1.5 eV": 0.5}, "shares_at_the_fermi_level_percent": {"Ti 3d": 86, "O 2p": 11, "the rest": 3}, "states_at_the_fermi_level_per_eV_per_atom_of_its_element": {"Ti 3d": 0.39, "O 2p": 0.042}}, "structure": {"cell": {"a": 5.013, "b": 5.815, "c": 5.838, "alpha": 61.48, "beta": 75.11, "gamma": 75.13}, "sites": [["Ti", "2i", 0.2126, 0.6253, 0.622], ["Ti", "2i", 0.2421, 0.128, 0.6383], ["Ti", "2i", 0.2531, 0.6331, 0.1156], ["O", "1a", 0, 0, 0], ["O", "1b", 0, 0, 0.5], ["O", "1c", 0, 0.5, 0], ["O", "2i", 0.4939, 0.7501, 0.7364], ["O", "2i", 0.4968, 0.7196, 0.2733]], "relaxed_in": "r²SCAN+U (U = 1.4 eV on Ti)", "starting_structure": "a calculated one from the Open Quantum Materials Database"}, "ground_state": {"method": "r²SCAN+U", "program": "our DFT code", "energy_above_hull_meV_per_atom": 48, "magnetic_order": "antiferromagnetic"}, "notes_on_the_results": {"notes": ["Within 1.5 eV of the Fermi level the density of states, per eV and atom and averaged over about 0.1 eV, is highest (1.20) at +1.45 eV. Within 1.5 eV of the Fermi level it is lowest (0.15) at −0.40 eV.", "The remaining notes are on the crystal's structure and ground state.", "The crystal's relaxation began in space group C2/m with 13 atoms in the primitive cell, and didn't keep that symmetry.", "The lowest calculated mixture of competing phases rests on the fitted energy of Ti, with which that metal's compounds are usually off by 0.1 eV for each of its atoms, and seldom by over 0.3. Alloys and other metal-rich compounds of Ti are left out in r²SCAN+U, and one of them might lower the mixture.", "The electrons with a U may settle in several states, and this is the lowest that a search found in this cell.", "The crystal comes out as a metal with its U, which suits insulators: a U favours moments, and an order of charges or orbitals that would open a gap can be missed."]}, "run_times": {"this_property": ["Our DFT code, r²SCAN+U single point with density of states (26 atoms, 210 k-points, 1,080-point k-mesh for the density of states, spin-polarised): 6.9 min on 16 vCPUs (AMD EPYC)."]}}